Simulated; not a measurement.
{"formula": "Rb3K(O2)4", "space_group": "I-42m", "property": "band gap", "method": {"name": "HSE06, without phonons or spin–orbit coupling", "program": "dft", "known_error": "We have no test on such magnets, and in our tests on 44 magnetic insulators of 3d metals HSE06 missed the measured gap by 0.7 eV on average."}, "notes": ["Coordinates of k are in the reciprocal axes of the conventional cell.", "The remaining notes are on the crystal's structure and ground state.", "r²SCAN can choose the wrong magnetic order, or give one to a crystal that really has none."], "values": {"band_gap_eV": 2.56, "gap_type": "direct", "valence_top_at": "Γ", "conduction_bottom_at": "Γ", "least_direct_gap_eV": 2.56, "sizes_of_the_largest_moments_within_atomic_spheres_μB": {"O": 0.32}}, "structure": {"cell": {"a": 7.634, "c": 8.499}, "sites": [["Rb", "2a", 0, 0, 0], ["Rb", "4d", 0, 0.5, 0.25], ["K", "2b", 0, 0, 0.5], ["O", "8i", 0.1698, 0.1698, 0.261], ["O", "8i", 0.2413, 0.2413, 0.3892]], "relaxed_in": "r²SCAN", "starting_structure": "a calculated one from the Alexandria database"}, "ground_state": {"method": "r²SCAN", "program": "dft", "energy_above_hull_meV_per_atom": 50, "band_gap_eV": 0.78, "magnetic_order": "antiferromagnetic"}, "notes_on_the_results": {"notes": ["The conduction bands are as low at the zone-boundary point k = (0.5, 0, 0.5), to within 0.01 eV."]}, "run_times": {"this_property": ["HSE06 single point with band energies (12 atoms, 3×3×3 k-mesh, bands at 4 k-points, spin-polarised): 32 s on 16 vCPUs (AMD EPYC)."]}}